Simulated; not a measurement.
{"subject": "A step of wet etching: the Si–O bond of SiF₃–OSiH₃, attacked in water by water, with 1 further water molecule", "context": "The cluster is a free molecule that stands for one site of SiO₂, with no lattice to hold it. The etchant is met in rinses and every aqueous bath. Clusters and etchants are crossed systematically, so this needn't be a workable etch, and one step's rate isn't a film's etch rate.", "cluster_smiles": "F[Si:1](F)(F)[O:2][SiH3]", "etchant_smiles": "[OH2:3]", "numbered_atoms": "1 is the centre, 2 leaves it, and 3 or an atom like it attacks. Protons on N, O, S and halogens are free to move, so the names are of the starting forms.", "total_charge": 0, "method": {"search": "A learned potential (OrbMol-v2), with a correction for the solvent that we fitted to DFT, searched at random for the complexes, intermediates and saddles, with protons passing directly or by way of the other molecules. It kept only paths on which the named etchant breaks the named bond, though a water may bind the centre too, and which leave the cluster's other bonds whole. So an attack by another of the molecules, on another bond or on a capping group may be faster. Most of that search ran on a quicker network that we taught to copy the potential, which then refined the lowest. All structures are closed shells, so no path by way of radicals, or of the solid's own electrons and holes, was searched.", "structures_and_vibrations": "B3LYP-D4 in PySCF, in a C-PCM continuum of water with SMD's radii (but at least 2 Å for metals), then converged the lowest candidates, followed each saddle downhill to both its ends by relaxations in short steps, and gave the vibrations, by differences of its forces. Its basis is def2-SVP on H to F, and def2-TZVP on heavier atoms without the main groups' f functions, with diffuse functions on N, chalcogens and halogens. Every structure, vibration and energy here is from DFT or beyond. ", "energies": "Final energies are single points by PySCF, in the def2-TZVPD basis with density fitting, in SMD's continuum of water at 25 °C, with SMD18's radii for Br and I and at least 2 Å for each metal. Elements past Kr have def2's scalar-relativistic core potentials, and there is no other relativity, no spin–orbit coupling and no counterpoise correction. The second continuum is C-PCM, with 1.2 times the van der Waals radii (1.32 Å for H, and at least 2.4 Å for metals) and no surface tensions. The values in a vacuum are on the same structures. There most ions with two or more negative charges don't bind their last electrons, which only the basis holds in. CCSD(T) is a composite estimate of its basis limit in a vacuum, with ωB97M-V's solvation energy added: Hartree–Fock in quadruple zeta, MP2's correlation extrapolated from triple and quadruple zeta (both by PySCF), and Psi4's DLPNO-CCSD(T) less its local MP2 in triple zeta, with its normal cut-offs, but for a tight one on pairs and looser ones on triples. The bases are jun-cc-pV(n+d)Z for H, B to F and Al to Cl, cc-pwCVnZ for the d block, and aug-cc-pwCVnZ less its highest diffuse shell for the heavier p block, with core potentials from Cu on. The d block's outer cores and the heavier p block's d shells are correlated, and other cores are frozen. On 14 small reactions of ours, the local approximation was 0.014 eV (0.6% of their mean size) from canonical CCSD(T) on average, and at most 0.04 eV (3%), and bound every complex a little too weakly.", "charges_and_bond_orders": "Charges, Wiberg's bond orders (both in intrinsic atomic orbitals) and frontier levels are ωB97M-V's in SMD. Atoms are numbered by their lines in that point's own structure, and angles are in degrees.", "free_energies": "A free energy adds to each method's energy the zero-point and thermal terms of a rigid rotor and harmonic oscillator, with Grimme's free-rotor entropy for soft modes, at 1 mol/L. Each state is the lowest arrangement that was found for it, with no symmetry number or entropy of conformers, so values are for one bond. Changes of conformer and of hydrogen bonds, the moves of protons away from an intermediate's centre or within the reactants' and products' complexes, and a metal's uptake of water are all taken to be fast.", "barriers_and_rates": "The barrier is the largest rise in free energy along the path, from the separate reactants, their complex, or any intermediate that is reached before that rise's top. B3LYP-D4, with estimated thermal terms, judges which minima off the path are so reached. But where such a minimum seemed deep enough to raise the barrier, and its way in lay within about 30 kJ/mol of that top, ωB97M-V at 25 °C settles it for all methods. Every method's barrier is along the path that is lowest by ωB97M-V, which needn't be its own lowest. Rates are Eyring's, with no tunnelling or recrossing. The continuum is that of pure water at 25 °C at every temperature, which is a rough stand-in for a hot or concentrated bath, and its own entropy is counted in the energy. Bringing molecules together costs a gas's entropy here, so a barrier from the separate reactants probably grows too fast with temperature, by roughly 15 kJ/mol in 100 K, and these rates give no reliable activation energy."}, "known_errors": "These calculations missed their check against measurements, in every method. On 31 measured rates of molecules in water, ωB97M-V's barriers are 13 kJ/mol (17%) off on average, which is over a hundredfold in rate. It orders 49 of 53 clearly different pairs of molecules' rates rightly, but its differences are about as far off as the measured ones are large. Against 19 etch rates of Si, Ge and their compounds, each taken as one site's barrier, it's 27 kJ/mol (30%) off, and orders only 16 of 21 clear pairs rightly, so it doesn't predict selectivities. Its 22 activation energies are 30 kJ/mol (51%) too low on average. No molecule tested an oxidation, fluoride's attack on Si, or any bond of Si or Ge but Si–O, and nothing tested HfO₂, ZrO₂, a low-k film or any III–V compound but AlN. For Si–O bonds, ωB97M-V's barriers are 13 kJ/mol (19%) too high on average for four methylsiloxanes with H₃O⁺ and OH⁻, but 30 (30%) too low against six etch rates of silica. In our own tests, three new searches in place of the one, with an earlier and less thorough way of following them up, moved 102 barriers by 4 kJ/mol (6%) on average, 13 of them by over 10, and by at most 26. Converging and vibrating the structures again in a triple-zeta basis on every atom moved 21 smaller cases' barriers by 1.2 kJ/mol (1.4%) on average, and by at most 4. The forces leave out the grid's response. Adding it, on a finer grid, moved 34 structures' free energies by 0.3 kJ/mol on average (0.4% of a typical barrier), and by at most 3.", "separate_reactants": {"about": "The zero of every level is the cluster alone at 1 mol/L, and the etchant together with its waters at 27.7 mol/L, which is pure water's 55.3 shared among such clusters, each in the continuum.", "cluster": {"centre": "Si2", "centre's_charge": 2.16, "centre's_neighbours": [{"atoms": "Si2–O5", "group": "O(Si), which leaves", "length_ang": 1.569, "bond_order": 0.81, "charge": -1.02, "hydrogen_bonds_accepted": 0}, {"atoms": "Si2–F1", "group": "F", "length_ang": 1.585, "bond_order": 0.66, "charge": -0.57, "hydrogen_bonds_accepted": 0, "angle_from_the_leaving_atom": 112}, {"atoms": "Si2–F3", "group": "F", "length_ang": 1.586, "bond_order": 0.66, "charge": -0.57, "hydrogen_bonds_accepted": 0, "angle_from_the_leaving_atom": 112}, {"atoms": "Si2–F4", "group": "F", "length_ang": 1.586, "bond_order": 0.66, "charge": -0.57, "hydrogen_bonds_accepted": 0, "angle_from_the_leaving_atom": 112}], "highest_filled_eV": -11.712, "lowest_empty_eV": 0.612}, "etchant_with_its_waters": {"molecules": "2 H₂O", "highest_filled_eV": -11.431}}, "mechanism": "associative: the centre takes a new group, and the bond breaks afterwards", "lowest_path_found": [{"point": "the reactants' complex", "molecules": "Si₂H₃OF₃ + 2 H₂O", "free_energy_at_25_C_kJ_per_mol": {"ωB97M-V": 17.5, "PBE0-D3(BJ)": 20.3, "r²SCAN-D4": 15.7, "LC-ωPBE-D3(BJ)": 21.1, "CCSD(T)": 20.6, "ωB97M-V in C-PCM": 19.6}, "energy_without_thermal_terms_by_ωB97M-V_kJ_per_mol": -20.1, "centre": "Si2", "centre's_charge": 2.13, "centre's_neighbours": [{"atoms": "Si2–O5", "group": "O(Si), which leaves", "length_ang": 1.578, "bond_order": 0.8, "charge": -1.02, "hydrogen_bonds_accepted": 0}, {"atoms": "Si2–F1", "group": "F", "length_ang": 1.593, "bond_order": 0.65, "charge": -0.57, "hydrogen_bonds_accepted": 0, "angle_from_the_leaving_atom": 108}, {"atoms": "Si2–F3", "group": "F", "length_ang": 1.585, "bond_order": 0.66, "charge": -0.57, "hydrogen_bonds_accepted": 0, "angle_from_the_leaving_atom": 114}, {"atoms": "Si2–F4", "group": "F", "length_ang": 1.585, "bond_order": 0.66, "charge": -0.57, "hydrogen_bonds_accepted": 0, "angle_from_the_leaving_atom": 114}], "imaginary_modes_counted_as_real_per_cm": ["30i"]}, {"point": "held point 1", "what": "No lower saddle was found for this part, in which Si2–O7 forms. In its place this is the structure relaxed with Si2–O7 held apart, from which DFT falls to the bonded side when it's let go.", "force_left_on_that_bond_eV_per_ang": 0.06, "free_energy_at_25_C_kJ_per_mol": {"ωB97M-V": 19.8, "PBE0-D3(BJ)": 20.8, "r²SCAN-D4": 17.9, "LC-ωPBE-D3(BJ)": 21.8, "CCSD(T)": 22.5, "ωB97M-V in C-PCM": 22.3}, "energy_without_thermal_terms_by_ωB97M-V_kJ_per_mol": -18.3, "centre": "Si2", "centre's_charge": 2.14, "centre's_neighbours": [{"atoms": "Si2–O5", "group": "O(Si), which leaves", "length_ang": 1.574, "bond_order": 0.81, "charge": -1.02, "hydrogen_bonds_accepted": 0}, {"atoms": "Si2–F1", "group": "F", "length_ang": 1.585, "bond_order": 0.66, "charge": -0.57, "hydrogen_bonds_accepted": 0, "angle_from_the_leaving_atom": 113}, {"atoms": "Si2–F3", "group": "F", "length_ang": 1.587, "bond_order": 0.66, "charge": -0.57, "hydrogen_bonds_accepted": 0, "angle_from_the_leaving_atom": 110}, {"atoms": "Si2–F4", "group": "F", "length_ang": 1.586, "bond_order": 0.66, "charge": -0.56, "hydrogen_bonds_accepted": 0, "angle_from_the_leaving_atom": 113}, {"atoms": "Si2–O7", "group": "OH₂", "length_ang": 3.368, "bond_order": 0, "charge": -0.82, "hydrogen_bonds_accepted": 0, "angle_from_the_leaving_atom": 73}]}, {"point": "intermediate 1", "what": "an adduct", "molecules": "Si₂H₅O₂F₃ + H₂O", "free_energy_at_25_C_kJ_per_mol": {"ωB97M-V": 15.2, "PBE0-D3(BJ)": 16.5, "r²SCAN-D4": 10.8, "LC-ωPBE-D3(BJ)": 15.4, "CCSD(T)": 24.1, "ωB97M-V in C-PCM": 18.2}, "energy_without_thermal_terms_by_ωB97M-V_kJ_per_mol": -34.7, "centre": "Si2", "centre's_charge": 2.04, "centre's_neighbours": [{"atoms": "Si2–O5", "group": "O(Si), which leaves", "length_ang": 1.629, "bond_order": 0.71, "charge": -1.03, "hydrogen_bonds_accepted": 0}, {"atoms": "Si2–F1", "group": "F", "length_ang": 1.62, "bond_order": 0.61, "charge": -0.59, "hydrogen_bonds_accepted": 0, "angle_from_the_leaving_atom": 123}, {"atoms": "Si2–F3", "group": "F", "length_ang": 1.668, "bond_order": 0.55, "charge": -0.62, "hydrogen_bonds_accepted": 0, "angle_from_the_leaving_atom": 96}, {"atoms": "Si2–F4", "group": "F", "length_ang": 1.621, "bond_order": 0.61, "charge": -0.59, "hydrogen_bonds_accepted": 0, "angle_from_the_leaving_atom": 120}, {"atoms": "Si2–O7", "group": "OH₂", "length_ang": 1.891, "bond_order": 0.4, "charge": -0.7, "hydrogen_bonds_accepted": 0, "angle_from_the_leaving_atom": 86}]}, {"point": "saddle 1", "what": "Between the two ends of its descents, H13 moves from O7 to O5 and H14 moves from O8 to O7.", "unstable_mode_per_cm": "129i", "that_mode_mostly_changes": ["O5–H13"], "free_energy_at_25_C_kJ_per_mol": {"ωB97M-V": 53.3, "PBE0-D3(BJ)": 52.2, "r²SCAN-D4": 43.6, "LC-ωPBE-D3(BJ)": 52.3, "CCSD(T)": 66.1, "ωB97M-V in C-PCM": 62.1}, "energy_without_thermal_terms_by_ωB97M-V_kJ_per_mol": 0.0, "centre": "Si2", "centre's_charge": 2.02, "centre's_neighbours": [{"atoms": "Si2–O5", "group": "O(Si), which leaves", "length_ang": 1.731, "bond_order": 0.57, "charge": -1.03, "hydrogen_bonds_accepted": 1}, {"atoms": "Si2–F1", "group": "F", "length_ang": 1.635, "bond_order": 0.59, "charge": -0.6, "hydrogen_bonds_accepted": 0, "angle_from_the_leaving_atom": 93}, {"atoms": "Si2–F3", "group": "F", "length_ang": 1.643, "bond_order": 0.59, "charge": -0.59, "hydrogen_bonds_accepted": 0, "angle_from_the_leaving_atom": 91}, {"atoms": "Si2–F4", "group": "F", "length_ang": 1.693, "bond_order": 0.53, "charge": -0.64, "hydrogen_bonds_accepted": 0, "angle_from_the_leaving_atom": 177}, {"atoms": "Si2–O8", "group": "OH", "length_ang": 1.697, "bond_order": 0.63, "charge": -0.82, "hydrogen_bonds_accepted": 1, "angle_from_the_leaving_atom": 89}], "other_changing_bonds": [{"atoms": "O5–H13", "length_ang": 1.846, "bond_order": 0.07}, {"atoms": "O7–H14", "length_ang": 1.081, "bond_order": 0.55}, {"atoms": "O8–H14", "length_ang": 1.385, "bond_order": 0.26}]}, {"point": "intermediate 2", "what": "an adduct", "molecules": "Si₂H₅O₂F₃ + H₂O", "free_energy_at_25_C_kJ_per_mol": {"ωB97M-V": 28.2, "PBE0-D3(BJ)": 29.8, "r²SCAN-D4": 24.5, "LC-ωPBE-D3(BJ)": 28.1, "CCSD(T)": 38.3, "ωB97M-V in C-PCM": 29.5}, "energy_without_thermal_terms_by_ωB97M-V_kJ_per_mol": -21.4, "centre": "Si2", "centre's_charge": 2.04, "centre's_neighbours": [{"atoms": "Si2–O5", "group": "OH(Si), which leaves", "length_ang": 1.877, "bond_order": 0.4, "charge": -0.85, "hydrogen_bonds_accepted": 0}, {"atoms": "Si2–F1", "group": "F", "length_ang": 1.622, "bond_order": 0.61, "charge": -0.59, "hydrogen_bonds_accepted": 0, "angle_from_the_leaving_atom": 87}, {"atoms": "Si2–F3", "group": "F", "length_ang": 1.666, "bond_order": 0.56, "charge": -0.63, "hydrogen_bonds_accepted": 0, "angle_from_the_leaving_atom": 180}, {"atoms": "Si2–F4", "group": "F", "length_ang": 1.621, "bond_order": 0.61, "charge": -0.59, "hydrogen_bonds_accepted": 0, "angle_from_the_leaving_atom": 87}, {"atoms": "Si2–O7", "group": "OH", "length_ang": 1.644, "bond_order": 0.73, "charge": -0.9, "hydrogen_bonds_accepted": 0, "angle_from_the_leaving_atom": 85}], "imaginary_modes_counted_as_real_per_cm": ["77i"]}, {"point": "saddle 2", "what": "Between the two ends of its descents, Si2–O5 breaks.", "unstable_mode_per_cm": "59i", "that_mode_mostly_changes": ["Si2–O5"], "free_energy_at_25_C_kJ_per_mol": {"ωB97M-V": 31.5, "PBE0-D3(BJ)": 33.8, "r²SCAN-D4": 27.7, "LC-ωPBE-D3(BJ)": 36.1, "CCSD(T)": 38.5, "ωB97M-V in C-PCM": 31.4}, "energy_without_thermal_terms_by_ωB97M-V_kJ_per_mol": -12.1, "centre": "Si2", "centre's_charge": 2.1, "centre's_neighbours": [{"atoms": "Si2–O5", "group": "OH(Si), which leaves", "length_ang": 2.459, "bond_order": 0.14, "charge": -0.89, "hydrogen_bonds_accepted": 0}, {"atoms": "Si2–F1", "group": "F", "length_ang": 1.592, "bond_order": 0.65, "charge": -0.57, "hydrogen_bonds_accepted": 0, "angle_from_the_leaving_atom": 79}, {"atoms": "Si2–F3", "group": "F", "length_ang": 1.606, "bond_order": 0.62, "charge": -0.59, "hydrogen_bonds_accepted": 0, "angle_from_the_leaving_atom": 179}, {"atoms": "Si2–F4", "group": "F", "length_ang": 1.594, "bond_order": 0.64, "charge": -0.57, "hydrogen_bonds_accepted": 0, "angle_from_the_leaving_atom": 78}, {"atoms": "Si2–O7", "group": "OH", "length_ang": 1.608, "bond_order": 0.81, "charge": -0.9, "hydrogen_bonds_accepted": 0, "angle_from_the_leaving_atom": 79}]}, {"point": "the products' complex", "molecules": "SiHOF₃ + SiH₄O + H₂O", "free_energy_at_25_C_kJ_per_mol": {"ωB97M-V": 24.8, "PBE0-D3(BJ)": 19.1, "r²SCAN-D4": 16.9, "LC-ωPBE-D3(BJ)": 25.2, "CCSD(T)": 29.0, "ωB97M-V in C-PCM": 25.9}, "energy_without_thermal_terms_by_ωB97M-V_kJ_per_mol": -16.4, "centre": "Si2", "centre's_charge": 2.13, "centre's_neighbours": [{"atoms": "Si2–O5", "group": "OH(Si), which leaves", "length_ang": 3.626, "bond_order": 0, "charge": -0.89, "hydrogen_bonds_accepted": 1}, {"atoms": "Si2–F1", "group": "F", "length_ang": 1.59, "bond_order": 0.65, "charge": -0.57, "hydrogen_bonds_accepted": 0}, {"atoms": "Si2–F3", "group": "F", "length_ang": 1.587, "bond_order": 0.66, "charge": -0.57, "hydrogen_bonds_accepted": 0}, {"atoms": "Si2–F4", "group": "F", "length_ang": 1.59, "bond_order": 0.65, "charge": -0.57, "hydrogen_bonds_accepted": 0}, {"atoms": "Si2–O8", "group": "OH", "length_ang": 1.583, "bond_order": 0.86, "charge": -0.93, "hydrogen_bonds_accepted": 0}]}], "barrier": {"at_25_C_kJ_per_mol": {"ωB97M-V": 53.3, "PBE0-D3(BJ)": 52.2, "r²SCAN-D4": 43.6, "LC-ωPBE-D3(BJ)": 52.3, "CCSD(T)": 66.1, "ωB97M-V in C-PCM": 62.1}, "range_over_the_methods_kJ_per_mol": 22.5, "that_range_as_percent_of_ωB97M-V's_barrier": 42, "by_ωB97M-V_it_runs": "from the separate reactants to saddle 1", "its_parts_by_ωB97M-V_kJ_per_mol": {"energy_in_a_vacuum": 59.6, "the_continuum": -59.6, "zero_point_energy": 9.7, "thermal_enthalpy": -6.8, "minus_T_times_entropy": 50.3}, "the_same_rise_by_the_structures'_B3LYP-D4_kJ_per_mol": 52.7}, "rates": [{"celsius": 25, "barrier_by_ωB97M-V_kJ_per_mol": 53.3, "log10_of_the_rate_per_second_in_pure_water": {"ωB97M-V": 3.5, "PBE0-D3(BJ)": 3.6, "r²SCAN-D4": 5.2, "LC-ωPBE-D3(BJ)": 3.6, "CCSD(T)": 1.2, "ωB97M-V in C-PCM": 1.9}}, {"celsius": 80, "barrier_by_ωB97M-V_kJ_per_mol": 62.4, "log10_of_the_rate_per_second_in_pure_water": {"ωB97M-V": 3.6, "PBE0-D3(BJ)": 3.8, "r²SCAN-D4": 5.1, "LC-ωPBE-D3(BJ)": 3.8, "CCSD(T)": 1.7, "ωB97M-V in C-PCM": 2.3}}, {"celsius": 160, "barrier_by_ωB97M-V_kJ_per_mol": 75.6, "log10_of_the_rate_per_second_in_pure_water": {"ωB97M-V": 3.8, "PBE0-D3(BJ)": 4.0, "r²SCAN-D4": 5.0, "LC-ωPBE-D3(BJ)": 4.0, "CCSD(T)": 2.3, "ωB97M-V in C-PCM": 2.8}}], "net_reaction": {"about": "That bond's reaction with the neutral reagent, between separate molecules in the continuum with no explicit water, each at 1 mol/L but for water, which is pure. Against eight measured equilibria, ωB97M-V's net reactions are 28 kJ/mol (109%) too favourable for the four in which HF replaces a borate's OH, and 6 (47%) off on average for the rest.", "smiles": "F[Si](F)(F)O[SiH3] + O >> O[SiH3] + O[Si](F)(F)F", "free_energy_at_25_C_kJ_per_mol": {"ωB97M-V": 1.5, "PBE0-D3(BJ)": 1.7, "r²SCAN-D4": 0.1, "LC-ωPBE-D3(BJ)": 3.7, "CCSD(T)": 4.0, "ωB97M-V in C-PCM": 2.2}, "energy_without_thermal_terms_by_ωB97M-V_kJ_per_mol": 16.2}, "starts_in_the_search": 12743, "series": ["Si–OSiH₃, with OH or F on the centre, in which what changes is the number of F groups on the centre", "Si–OSiH₃, with F or OSiH₃ on the centre, in which what changes is the number of OSiH₃ groups on the centre", "SiF₃ bound to another Si through O, in which what changes is the group that leaves", "Si–OSiH₃, with F or CH₃ on the centre, in which what changes is the number of CH₃ groups on the centre", "SiF₃ bound to SiH₃ through a bridge, in which what changes is the bridge", "SiF₃–OSiH₃ with each etchant"], "structures_ang": {"the separate cluster": ["F -0.840 -1.371 2.127", "Si -1.008 -0.107 1.184", "F -0.867 1.173 2.108", "F -2.503 -0.129 0.655", "O 0.038 -0.112 0.014", "Si 1.081 0.096 -1.262", "H 1.416 1.532 -1.351", "H 0.395 -0.367 -2.486", "H 2.287 -0.714 -0.989"], "the reactants' complex": ["F 2.223 1.766 -1.512", "Si 1.171 0.823 -0.776", "F 0.477 0.005 -1.943", "F 2.058 -0.161 0.094", "O 0.187 1.730 0.061", "Si -1.140 1.967 1.038", "O -0.607 -1.164 0.450", "O 0.751 -3.231 -0.898", "H -1.261 3.430 1.211", "H -2.341 1.425 0.369", "H -0.909 1.310 2.341", "H -1.549 -1.256 0.236", "H -0.554 -1.346 1.401", "H 1.207 -2.801 -1.636", "H 0.284 -2.499 -0.438"], "held point 1": ["F -0.034 -0.426 -2.794", "Si 1.000 0.177 -1.755", "F 2.388 0.272 -2.518", "F 0.561 1.672 -1.461", "O 1.151 -0.691 -0.450", "Si 0.656 -1.682 0.793", "O -2.012 0.160 -0.247", "O -0.786 2.040 1.419", "H 1.845 -2.459 1.201", "H 0.178 -0.840 1.908", "H -0.409 -2.580 0.299", "H -2.521 -0.452 0.303", "H -1.634 0.812 0.385", "H -0.119 2.441 0.839", "H -0.266 1.555 2.079"], "intermediate 1": ["F -1.057 1.221 -2.274", "Si -0.715 0.057 -1.200", "F -0.328 -1.028 -2.405", "F -1.976 -0.831 -0.701", "O 0.711 -0.055 -0.421", "Si 2.125 -0.908 -0.548", "O -1.184 1.342 0.107", "O -0.870 0.610 2.558", "H 2.955 -0.533 0.619", "H 2.826 -0.548 -1.802", "H 1.852 -2.364 -0.524", "H -1.064 1.056 1.081", "H -2.059 1.758 0.028", "H 0.070 0.476 2.764", "H -1.284 -0.253 2.719"], "saddle 1": ["F 1.276 0.956 1.803", "Si 0.660 1.206 0.309", "F 1.760 1.174 -0.910", "F 0.935 2.869 0.472", "O 0.307 -0.474 0.089", "Si 1.265 -1.728 -0.389", "O -2.340 -0.479 0.204", "O -0.992 1.538 0.110", "H 1.441 -1.741 -1.862", "H 2.601 -1.659 0.255", "H 0.585 -2.981 0.022", "H -2.822 -0.700 -0.615", "H -1.470 -0.961 0.181", "H -1.930 0.519 0.126", "H -1.276 2.460 0.206"], "intermediate 2": ["F -0.670 2.114 0.301", "Si 0.791 1.416 0.209", "F 1.585 2.861 0.445", "F 1.334 1.271 -1.312", "O -0.106 -0.213 -0.044", "Si 0.053 -1.658 0.843", "O 1.502 0.648 1.477", "O -1.751 -0.134 -1.966", "H -0.353 -1.433 2.242", "H 1.436 -2.157 0.735", "H -0.888 -2.580 0.170", "H 2.143 1.158 1.993", "H -0.787 -0.212 -0.826", "H -1.620 -0.856 -2.603", "H -2.670 -0.225 -1.665"], "saddle 2": ["F 1.749 0.087 1.390", "Si 1.924 -0.852 0.117", "F 3.407 -1.424 0.348", "F 1.052 -2.179 0.263", "O -0.356 0.003 -0.225", "Si -1.726 -0.925 -0.399", "O 2.061 -0.174 -1.335", "O -0.539 2.458 0.746", "H -2.055 -1.631 0.864", "H -1.453 -1.911 -1.467", "H -2.862 -0.051 -0.779", "H 1.249 0.224 -1.691", "H -0.452 0.928 0.150", "H -1.242 2.980 0.327", "H -0.755 2.467 1.692"], "the products' complex": ["F -2.003 -1.170 -2.021", "Si -2.209 -1.252 -0.446", "F -3.735 -1.616 -0.208", "F -1.359 -2.510 0.027", "O 0.549 0.999 0.244", "Si 1.436 1.885 1.335", "O 1.560 -0.905 -1.287", "O -1.864 0.088 0.323", "H 2.442 2.716 0.629", "H 0.465 2.747 2.044", "H 2.130 0.995 2.298", "H 1.497 -1.764 -0.838", "H 1.035 -1.012 -2.097", "H -0.933 0.489 0.331", "H 0.990 0.309 -0.334"]}, "run_times": ["search by a learned potential (OrbMol-v2) plus a model of solvation (15 atoms): 922 s on 16 vCPUs (Intel Xeon).", "convergence of saddles, with the descents to their ends, by B3LYP-D4 in C-PCM water, in PySCF, 3 runs (15 atoms): 337 to 716 s each on 4 vCPUs (AMD EPYC).", "relaxation of the lowest candidates by B3LYP-D4 in C-PCM water, in PySCF, 11 runs (3 to 15 atoms): 16 to 488 s each on 4 vCPUs (AMD EPYC, Intel Xeon).", "vibrations by B3LYP-D4 in C-PCM water, in PySCF, 7 runs (15 atoms): 107 to 232 s each on 16 vCPUs (AMD EPYC, Intel Xeon).", "search by a learned potential (OrbMol-v2) plus a model of solvation, 5 runs (3 to 9 atoms): 10 to 175 s each on 4 vCPUs (AMD EPYC).", "vibrations by B3LYP-D4 in C-PCM water, in PySCF, 5 runs (3 to 9 atoms): 7 to 130 s each on 4 vCPUs (AMD EPYC).", "def2-TZVPD single points in PySCF, in four functionals in SMD water, and in ωB97M-V also in C-PCM and a vacuum, 12 runs (3 to 15 atoms): 18 to 283 s each on 4 vCPUs (AMD EPYC)."]}